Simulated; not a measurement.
{"material": "amorphous La₈₀Ti₂₀ oxide", "nominal_atomic_percent": {"La": 30.77, "O": 61.54, "Ti": 7.69}, "how_its_cells_were_made": "The learned potential PET-MAD-S 1.6 cooled 6 melts of about 98 atoms (starting temperature 3600 to 4300 K) at 79 to 94 K/ps, with its pressure corrected to DFT's, to 45% of their starting temperature, and then to 300 K in a few ps. VASP, in r²SCAN+rVV10 without spin, then relaxed each glass's atoms and volume at 0 K. Springs kept the hot anions from pairing. So fast a quench leaves more disorder than a real glass has, and the composition may really crystallise or unmix.", "cell": "Number 1 of 6. One cell's values scatter about the glass's.", "atoms_in_the_cell": {"La": 30, "O": 61, "Ti": 8}, "structure": {"method": "A learned potential's quench, last relaxed in r²SCAN+rVV10 by our DFT code.", "cubic_cell_side_angstrom": 11.672, "positions_angstrom": {"La": [[4.14, 9.13, 8.08], [5.05, 0.97, 9.69], [11.16, 4.99, 1.69], [4.13, 8.74, 4.37], [3.94, 3.12, 1.06], [5.6, 6.88, 1.44], [6.78, 6.89, 6.59], [9.04, 0.16, 10.53], [5.94, 3.7, 3.98], [10.54, 4.29, 5.28], [5.23, 0.55, 5.77], [6.39, 0.22, 1.7], [5.46, 5.84, 9.82], [11.22, 9.87, 0.95], [1.71, 6.84, 10.77], [10.86, 4.3, 9.78], [7.94, 3.4, 8.05], [10.56, 0.02, 4.54], [3.42, 9.68, 0.37], [9.16, 7.27, 10.26], [2.74, 0.2, 2.92], [7.5, 3.77, 0.23], [2.32, 3.24, 4.35], [0.03, 8.08, 4.23], [0.5, 1.92, 7.29], [6.61, 9.32, 10.6], [0.84, 1.49, 0.12], [0.48, 9.82, 8.95], [2.16, 6.01, 6.96], [7.96, 9.63, 4.02]], "O": [[3.71, 4.86, 2.85], [6.82, 7.49, 3.86], [8.56, 4.75, 10.06], [6.26, 2.73, 6.18], [4.31, 10.36, 10.06], [6.14, 4.93, 7.68], [5.77, 10.61, 4.01], [11.33, 11.46, 10.6], [9.92, 6.4, 3.34], [8.46, 10.98, 5.85], [8.59, 1.0, 8.32], [3.61, 10.41, 6.08], [4.05, 4.39, 5.71], [10.26, 3.52, 7.65], [6.08, 11.18, 7.76], [11.41, 6.56, 6.15], [3.7, 4.51, 8.59], [5.36, 4.82, 0.21], [4.23, 0.45, 1.1], [7.94, 5.07, 5.07], [6.13, 2.62, 1.94], [0.91, 4.88, 3.52], [8.51, 0.59, 3.23], [8.42, 1.58, 0.69], [1.48, 0.71, 5.1], [4.05, 7.45, 10.97], [7.09, 7.05, 11.3], [3.56, 7.65, 2.32], [9.18, 9.53, 11.51], [1.15, 9.01, 11.05], [1.96, 2.24, 2.15], [5.73, 9.37, 1.13], [4.55, 7.59, 6.29], [6.75, 11.59, 11.03], [1.26, 5.26, 9.05], [2.17, 4.5, 11.44], [4.32, 1.88, 4.02], [1.6, 11.05, 1.16], [0.92, 2.62, 9.51], [10.25, 9.6, 3.23], [6.12, 7.87, 8.64], [8.9, 6.27, 7.78], [8.9, 8.11, 5.74], [6.52, 2.81, 9.87], [10.95, 6.25, 11.26], [10.95, 0.64, 2.03], [3.3, 2.3, 10.58], [10.62, 8.16, 8.57], [9.71, 3.4, 2.91], [2.13, 8.0, 8.39], [7.31, 5.26, 2.33], [1.58, 11.37, 7.66], [0.99, 7.0, 1.93], [10.75, 2.04, 5.4], [4.1, 1.95, 7.5], [2.27, 7.0, 4.6], [0.07, 9.88, 5.98], [1.17, 3.87, 6.29], [10.79, 3.11, 0.2], [8.44, 10.01, 8.87], [1.96, 9.84, 4.09]], "Ti": [[2.39, 3.75, 9.79], [2.39, 6.27, 2.94], [7.93, 11.14, 7.61], [1.73, 10.74, 5.87], [10.02, 7.41, 7.03], [4.78, 3.62, 7.15], [9.49, 1.74, 2.15], [8.15, 6.15, 3.64]]}}, "density": {"method": "The volume that VASP's r²SCAN+rVV10 gave after the learned potential's quench.", "known_error": "It was 4% from the measured density (root mean square) in 45 oxide glasses and dense films.", "g_per_cm3": 5.77}, "thermal_conductivity": {"method": "Calculated by the harmonic theory of Allen and Feldman, in r²SCAN+rVV10 without spin, by our plane-wave PAW DFT code. That relaxed the cell's atoms again at its volume, to 0.003 eV/Å, and found its force constants by perturbation theory, at 500 eV and Γ. They were interpolated to 4×4×4 wavevectors, with the long-ranged forces of the Born charges. A mode's diffusivity sums its couplings to the others by the heat flux, and we gave that sum's delta function a Gaussian's standard deviation of 0.88 meV, which is four spacings of the lower half of the modes. The modes have Bose–Einstein statistics, and the structure is frozen at every temperature. Anharmonicity, the long free paths of sound waves, any electrons' heat and a film's interfaces are left out.", "known_error": "It usually reads low, and it failed its check on films. For about 55 bulk oxide glasses at room temperature, it gave a median 0.8 of the measured value, and 0.65 to 1.1 for eight in ten. About a quarter of those were measured as diffusivities, which we multiplied by our own heat capacities. For 19 oxide and nitride films the median was 0.8 too, but that range was 0.5 to 1.6, and it predicted the changes between one laboratory's films no better than assuming none. In–Zn and In–Ga–Zn oxides read 0.45 to 0.75, and no oxide of Hf or Zr could be checked. Other temperatures are nearly unchecked, and the cold values can be much lower still, as Si₃N₄'s was at 100 K.", "at_300_k_w_per_m_k": 0.717, "along_x_y_and_z_at_300_k_w_per_m_k": [0.701, 0.728, 0.723], "by_temperature_w_per_m_k": {"100 K": 0.404, "150 K": 0.534, "200 K": 0.621, "250 K": 0.678, "300 K": 0.717, "400 K": 0.764, "500 K": 0.788, "600 K": 0.803}}, "dielectric_response": {"method": "Perturbation theory in r²SCAN+rVV10 by our DFT code, on a shifted 2×2×2 mesh, with the ions' part from the harmonic modes at Γ. One soft mode can dominate that part in a cell.", "known_error": "These weren't themselves checked against measurements. In 356 oxide cells both constants were a median 2% above those of a method in VASP, whose static constant erred by about 25% against measured oxides. That one was 1.6 to 1.8 times too high for five of nine films with much La or Zr, and only 0.4 to 0.6 of the four highest measured constants, those of Nb₂O₅, SrTa₂O₆, LaLuO₃ and a bismuth borate.", "electronic_dielectric_constant": 4.28, "static_dielectric_constant": 22.6, "mean_born_charges_e": {"La": 4.12, "O": -2.55, "Ti": 3.96}}, "run_times": ["r²SCAN+rVV10 relaxation, perturbation theory with a field and Allen–Feldman sums in our DFT code (99 atoms): 708 s on 16 vCPUs (AMD EPYC)."]}